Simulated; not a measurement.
{"formula": "Bi4NbO8Br", "space_group": "Pbcn", "property": "spin–orbit splittings at the band edges", "method": {"name": "r²SCAN with spin–orbit coupling", "program": "dft", "known_error": "In our tests on 11 semiconductors with no atom heavier than tellurium, r²SCAN's split-off energies were typically 5% under the measured ones (in Carrier and Wei, arXiv:cond-mat/0403409), while its gaps are usually too narrow, and its spin splittings have had only one test against measurement (Sakano et al., arXiv:1205.3005)."}, "notes": ["The bands, and so the gap, were made self-consistent with spin–orbit coupling, with no atom moved.", "The crystal has an inversion, which with time reversal keeps every level twofold, so no band's spins are split.", "The remaining notes are on the crystal's structure and ground state.", "With spin–orbit coupling a gap in r²SCAN is usually too narrow, so it needn't be nearer the real one than the gap without."], "caution": "The crystal's structure or ground state is in some doubt; see the notes after the results.", "values": {"r²SCAN_gap_without_the_coupling_eV": 2.22, "r²SCAN_gap_with_the_coupling_eV": 1.98, "valence_top_at": "Γ", "conduction_bottom_at": "Γ", "valence_spin_splitting_meV": 0, "valence_spin_splitting_coefficient_α_eV_Å": 0, "conduction_spin_splitting_meV": 0, "conduction_spin_splitting_coefficient_α_eV_Å": 0}, "structure": {"cell": {"a": 5.52, "b": 5.577, "c": 29.411}, "sites": [["Bi", "8d", 0.0095, 0.4906, 0.0725], ["Bi", "8d", 0.0224, 0.0599, 0.8405], ["Nb", "4c", 0, 0.5049, 0.25], ["O", "8d", 0.094, 0.4303, 0.8141], ["O", "8d", 0.2426, 0.2538, 0.6096], ["O", "8d", 0.2481, 0.2035, 0.7357], ["O", "8d", 0.2498, 0.2444, 0.8918], ["Br", "4a", 0, 0, 0]], "relaxed_in": "r²SCAN", "starting_structure": "a calculated one from the Materials Project"}, "ground_state": {"method": "r²SCAN", "program": "dft", "energy_above_hull_meV_per_atom": 0, "magnetic_order": "none"}, "notes_on_the_results": {"notes": ["Without the coupling, neither edge is a threefold level that lies clear of the other bands, so no split-off energy is given.", "The remaining notes are on the crystal's structure and ground state.", "The crystal's relaxation began in space group Pna2_1 with 56 atoms in the primitive cell, and ended within 0.03 Å of the higher symmetry of space group Pbcn.", "The ground state's band edges weren't searched for again with spin–orbit coupling, so its gap with that may be too wide.", "Without spin–orbit coupling, a wide gap in r²SCAN of an oxide of Bi is typically within about 10% of the measured edge of absorption."]}, "run_times": {"this_property": ["r²SCAN+SOC single point with band energies (56 atoms, 18 k-points, with a search for the band edges over many further k-points): 97 s on 16 vCPUs (AMD EPYC)."]}}